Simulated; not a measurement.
{"material": "α-FeSi₂ on AlN(10-10)", "family": "contacts to nitride semiconductors", "design": {"semiconductor": "AlN", "face": "(10-10)", "contact": "alpha-FeSi2"}, "name": "α-FeSi₂ on AlN(10-10)", "semiconductor": "AlN", "semiconductor_face": "(10-10)", "contact": "alpha-FeSi2", "contact_structure": "tetragonal", "contact_space_group": "P4/mmm", "spin": "none, so any magnetic order is left out", "terminating_element": null, "segregated_element": null, "method": "Periodic cells of alternating semiconductor and contact, each with two interfaces and its own orientation of the contact, which takes the strain. The learned potential PET-MAD chose each cell's endings and arrangement. Our DFT code then relaxed all but the semiconductor's middle in r²SCAN (PAW, 480 eV). A barrier joins r²SCAN's Fermi level to the bulk's HSE06 band edges through the electrostatic potential in that middle, with spin–orbit coupling in the valence edge. It and the interface energy are means of the cell's two interfaces. The interface energy is against the bulk semiconductor and the strained contact, whose strain energy is the learned potential's, at the chemical potentials given, which are in the middle of any range that is left free, and against the pure element for any added atoms. That with no reservoir has each cell at the potentials that favour it least, of those that the two crystals allow. A relaxation has settled once its forces are under 0.12 eV/Å and the next step promises under 0.03 eV, or once they are under 0.35 eV/Å and two steps have gained under 0.03 eV.", "check_against_measurements": {"summary": "This method failed its comparison with measurements on such contacts. Against published electron barriers of 13 contacts on GaN and AlN, it was 1.16 eV off (root mean square), though studies of n-type and p-type layers differ by more than that among themselves. Within one study, the difference between two contacts was 1.00 eV off, which is worse than the 0.42 eV of predicting none. AlGaN₂, BN, most compounds and interface energies are unchecked. That comparison came before the search was made to favour stoichiometric faces, and a rerun of most of its cases was still worse than predicting none. The calculated gaps of GaN and AlN are 3.15 and 5.61 eV, against a measured 3.43 (Liu et al., MRS Proceedings) and 6.02 (Physical Review B 82, 075208, 2010). So these values are this method's, and aren't known to be a real contact's.", "properties": {}}, "notes": ["every interface is clean and at 0 K; the search lets the outer 3 to 4 Å of each crystal mix, which for a reactive metal can take up most or all of the contact, as that may be only 11 Å thick", "the search is short and can miss the lowest arrangement, and the barriers have no image lowering or band bending", "the k-mesh is shifted to leave out the zone's centre, so states at a band's very edge aren't sampled; a negative barrier means that the Fermi level lies in the band, and its size is rough", "VASP supplied the band edges' small steps from the k-mesh to the true extrema, and the spin–orbit shift", "in choosing the cells, any more or less N than a stoichiometric face has was priced at whichever end of the semiconductor's range of chemical potentials favours it least"], "electron_barrier_eV": 2.21, "hole_barrier_eV": 3.4, "hse06_band_gap_eV": 5.61, "interface_energy_J_per_m2": 2.53, "interface_energy_with_no_reservoir_J_per_m2": 2.61, "values_are": "means over the cells", "cells_without_a_result": 0, "barrier_standard_error_eV": 0.17, "barrier_standard_error_is": "from the difference between a cell's two interfaces", "chemical_potentials_against_the_elements_eV": {"Al": -1.63, "N": -1.63, "Fe": -0.32, "Si": -0.16}, "cells": [{"contact_face": "(101)", "contact_strains_percent": [3.8, -3.8], "area_angstrom2": 61.8, "formula": "Al72Fe25N72Si48", "electron_barrier_eV": 2.35, "hole_barrier_eV": 3.25, "interface_energy_J_per_m2": 2.55, "rough_electron_barriers_at_the_semiconductors_upper_and_lower_faces_from_the_field_in_its_middle_eV": [2.5, 2.21], "k_mesh": [4, 4, 1], "largest_force_eV_per_angstrom": 0.085, "relaxation_settled": true, "thickest_mixed_layer_angstrom": 0.0, "contact_atoms": 73, "contact_atoms_over_3.6_angstrom_from_the_semiconductors": 50, "structure_from_the_learned_potential": {"lattice_angstrom": [[3.106, 4.974, 0.0], [-9.318, 4.974, 0.0], [-3.745, 3.793, 39.326]], "species": ["Fe", "Fe", "Fe", "Fe", "Si", "Si", "Si", "Si", "Si", "Si", "Si", "Fe", "Fe", "Fe", "Fe", "Si", "Si", "Si", "Si", "Si", "Si", "Al", "Al", "N", "N", "Al", "Al", "N", "N", "Al", "N", "N", "N", "Al", "Al", "N", "Al", "N", "Al", "Al", "N", "Al", "N", "Al", "N", "N", "N", "N", "N", "Al", "Al", "Al", "Al", "Al", "N", "Al", "N", "Al", "N", "Al", "N", "Al", "N", "Al", "N", "Al", "N", "Al", "N", "Al", "N", "Al", "N", "Al", "N", "Al", "N", "Al", "N", "Al", "N", "Al", "N", "Al", "N", "Al", "N", "Al", "N", "Al", "N", "Al", "N", "Al", "N", "Al", "N", "Al", "N", "Al", "N", "Al", "N", "Al", "N", "Al", "N", "Al", "N", "Al", "N", "Al", "N", "Al", "N", "Al", "N", "Al", "N", "Al", "N", "Al", "N", "Al", "N", "Al", "N", "Al", "N", "Al", "N", "Al", "N", "Al", "Al", "Al", "Al", "N", "N", "N", "N", "N", "Al", "N", "Al", "N", "Al", "Al", "N", "Al", "Al", "N", "N", "Al", "Al", "N", "N", "N", "N", "Al", "Al", "N", "Al", "Al", "N", "Si", "Si", "Si", "Si", "Fe", "Fe", "Fe", "Fe", "Si", "Si", "Si", "Fe", "Si", "Si", "Si", "Si", "Fe", "Fe", "Fe", "Fe", "Si", "Si", "Si", "Si", "Si", "Si", "Si", "Si", "Fe", "Fe", "Fe", "Fe", "Si", "Si", "Si", "Si", "Si", "Si", "Si", "Si", "Fe", "Fe", "Fe", "Fe", "Si", "Si", "Si", "Si", "Si", "Si", "Si", "Si"], "cartesian_positions_angstrom": [[-1.481, 2.914, -16.481], [0.88, 1.66, -16.4], [-3.78, 4.267, -16.368], [-6.095, 5.495, -16.306], [-0.465, 6.924, -15.913], [1.921, 5.695, -15.862], [-2.882, 8.209, -15.82], [-5.145, 9.42, -15.731], [-2.248, 4.097, -14.658], [-4.735, 5.306, -14.254], [-7.121, 6.562, -14.286], [-4.485, 3.018, -14.187], [-2.09, 1.897, -14.101], [-6.807, 4.332, -13.964], [0.109, 0.534, -13.885], [1.16, 4.6, -13.757], [-1.178, 5.809, -13.449], [-5.783, 8.302, -13.196], [-0.124, 2.621, -13.049], [-3.179, 7.408, -12.915], [-3.12, 2.924, -12.583], [-6.28, 4.852, -11.418], [-0.007, 0.115, -11.373], [-6.159, 8.112, -11.367], [-0.033, 3.082, -11.269], [-0.051, 4.994, -11.172], [-3.059, 5.169, -11.111], [-3.105, 7.87, -11.149], [-3.081, 3.229, -10.934], [-7.715, 7.466, -10.435], [-7.748, 5.572, -10.424], [-4.752, 5.524, -10.4], [1.546, 5.58, -10.366], [-4.732, 7.42, -10.327], [-1.505, 2.481, -10.222], [-1.513, 5.606, -10.18], [-1.561, 7.478, -10.162], [1.558, 3.072, -8.621], [-7.765, 4.985, -8.583], [1.56, 4.969, -8.534], [-4.675, 8.046, -8.568], [-4.688, 4.988, -8.513], [-1.53, 3.077, -8.475], [-1.544, 4.968, -8.419], [-4.667, 3.105, -8.444], [0.011, 0.586, -7.662], [-6.236, 5.576, -7.651], [-3.13, 5.577, -7.626], [0.025, 5.569, -7.608], [-6.225, 7.473, -7.642], [0.034, 2.48, -7.621], [-3.135, 7.476, -7.598], [-3.097, 2.492, -7.575], [-3.114, 4.989, -5.809], [-3.103, 3.095, -5.818], [0.009, 4.978, -5.806], [0.01, 3.08, -5.844], [-6.217, 4.993, -5.828], [-3.114, 8.067, -5.83], [0.004, 0.013, -5.833], [-6.216, 8.06, -5.856], [-4.659, 2.501, -4.931], [-1.553, 5.576, -4.931], [-1.553, 2.501, -4.931], [1.553, 5.576, -4.931], [-4.659, 7.475, -4.931], [-4.659, 5.576, -4.931], [1.553, 2.501, -4.931], [-7.765, 5.576, -4.931], [-1.553, 4.988, -3.138], [-1.553, 3.089, -3.138], [1.553, 4.988, -3.138], [1.553, 3.089, -3.138], [-4.659, 4.988, -3.138], [-4.659, 3.089, -3.138], [-7.765, 4.988, -3.138], [-4.659, 8.062, -3.138], [-3.106, 2.501, -2.242], [0.0, 5.576, -2.242], [0.0, 2.501, -2.242], [0.0, 0.602, -2.242], [-3.106, 7.475, -2.242], [-3.106, 5.576, -2.242], [-6.212, 7.475, -2.242], [-6.212, 5.576, -2.242], [0.0, 4.988, -0.448], [0.0, 3.089, -0.448], [0.0, 0.014, -0.448], [-6.212, 8.062, -0.448], [-3.106, 4.988, -0.448], [-3.106, 3.089, -0.448], [-6.212, 4.988, -0.448], [-3.106, 8.062, -0.448], [-1.553, 2.501, 0.448], [1.553, 5.576, 0.448], [1.553, 2.501, 0.448], [-7.765, 5.576, 0.448], [-4.659, 2.501, 0.448], [-1.553, 5.576, 0.448], [-4.659, 7.475, 0.448], [-4.659, 5.576, 0.448], [1.553, 4.988, 2.242], [1.553, 3.089, 2.242], [-7.765, 4.988, 2.242], [-4.659, 8.062, 2.242], [-1.553, 4.988, 2.242], [-1.553, 3.089, 2.242], [-4.659, 4.988, 2.242], [-4.659, 3.089, 2.242], [0.0, 2.501, 3.138], [0.0, 0.602, 3.138], [-6.212, 7.475, 3.138], [-6.212, 5.576, 3.138], [-3.106, 2.501, 3.138], [0.0, 5.576, 3.138], [-3.106, 7.475, 3.138], [-3.106, 5.576, 3.138], [0.0, 0.014, 4.931], [-6.212, 8.062, 4.931], [-6.212, 4.988, 4.931], [-3.106, 8.062, 4.931], [0.0, 4.988, 4.931], [0.0, 3.089, 4.931], [-3.106, 4.988, 4.931], [-3.106, 3.089, 4.931], [1.552, 2.492, 5.808], [-7.763, 5.568, 5.84], [-4.654, 7.473, 5.822], [-4.658, 5.572, 5.845], [-1.556, 2.505, 5.817], [1.553, 5.58, 5.82], [-4.658, 2.507, 5.832], [-1.558, 5.584, 5.839], [1.547, 4.972, 7.583], [-1.559, 5.002, 7.618], [-7.762, 4.975, 7.621], [-4.648, 4.987, 7.63], [-1.56, 3.106, 7.618], [1.548, 3.072, 7.61], [-4.646, 8.053, 7.637], [-4.652, 3.091, 7.662], [0.014, 5.592, 8.493], [-6.214, 7.446, 8.475], [-0.022, 0.582, 8.501], [-0.014, 2.477, 8.475], [-6.198, 5.55, 8.546], [-3.084, 2.517, 8.535], [-3.099, 7.482, 8.54], [-3.114, 5.588, 8.573], [-0.001, 4.956, 10.226], [-6.26, 9.905, 10.258], [-0.023, 3.064, 10.262], [-6.218, 8.019, 10.274], [-6.185, 4.992, 10.342], [-3.086, 5.035, 10.372], [-3.037, 3.145, 10.372], [-3.109, 8.084, 10.414], [-7.811, 5.541, 11.074], [-1.482, 5.77, 11.064], [-7.793, 7.46, 11.178], [-4.688, 7.423, 11.205], [1.504, 5.486, 11.244], [-4.61, 2.669, 11.246], [-1.492, 2.519, 11.349], [-4.642, 5.557, 11.376], [-1.371, 5.442, 12.768], [-7.714, 5.391, 12.836], [1.196, 4.683, 12.891], [-5.796, 8.329, 13.308], [-5.589, 6.06, 13.318], [-3.483, 4.803, 13.41], [-0.934, 3.51, 13.566], [1.45, 2.536, 13.612], [-2.992, 2.657, 13.972], [-5.6, 3.967, 14.023], [-0.58, 1.342, 14.044], [-1.965, 6.841, 14.435], [-4.162, 6.048, 15.134], [-1.907, 4.716, 15.228], [-6.468, 7.271, 15.358], [0.5, 3.593, 15.394], [-3.949, 3.817, 15.857], [-1.59, 2.571, 15.94], [-6.21, 5.155, 15.954], [0.739, 1.375, 15.982], [-0.598, 6.567, 16.331], [-2.953, 7.842, 16.337], [-5.218, 9.09, 16.269], [1.735, 5.325, 16.393], [-2.499, 3.742, 17.67], [-4.78, 4.976, 17.666], [-7.145, 6.211, 17.758], [-0.152, 2.483, 17.734], [-4.606, 2.731, 18.221], [-6.96, 3.939, 18.21], [0.036, 0.227, 18.266], [-2.291, 1.485, 18.253], [-1.299, 5.469, 18.751], [-3.602, 6.7, 18.743], [-5.948, 7.955, 18.774], [1.027, 4.228, 18.787], [-3.172, 2.636, 20.077], [-5.499, 3.869, 20.046], [-7.831, 5.111, 20.057], [-0.852, 1.393, 20.081], [-2.169, 6.617, 20.586], [-4.487, 7.864, 20.572], [2.463, 4.133, 20.6], [0.132, 5.372, 20.606], [-1.977, 4.367, 21.174], [-4.288, 5.605, 21.09], [-6.661, 6.874, 21.124], [0.321, 3.142, 21.182], [-0.783, 6.51, 22.513], [-3.097, 7.685, 22.539], [-5.396, 8.967, 22.399], [1.544, 5.279, 22.477]]}, "structure_relaxed_in_r2scan": {"lattice_angstrom": [[3.106, 4.974, 0.0], [-9.318, 4.974, 0.0], [-3.762, 3.78, 39.307]], "species": ["Fe", "Fe", "Fe", "Fe", "Si", "Si", "Si", "Si", "Si", "Si", "Si", "Fe", "Fe", "Fe", "Fe", "Si", "Si", "Si", "Si", "Si", "Si", "Al", "Al", "N", "N", "Al", "Al", "N", "N", "Al", "N", "N", "N", "Al", "Al", "N", "Al", "N", "Al", "Al", "N", "Al", "N", "Al", "N", "N", "N", "N", "N", "Al", "Al", "Al", "Al", "Al", "N", "Al", "N", "Al", "N", "Al", "N", "Al", "N", "Al", "N", "Al", "N", "Al", "N", "Al", "N", "Al", "N", "Al", "N", "Al", "N", "Al", "N", "Al", "N", "Al", "N", "Al", "N", "Al", "N", "Al", "N", "Al", "N", "Al", "N", "Al", "N", "Al", "N", "Al", "N", "Al", "N", "Al", "N", "Al", "N", "Al", "N", "Al", "N", "Al", "N", "Al", "N", "Al", "N", "Al", "N", "Al", "N", "Al", "N", "Al", "N", "Al", "N", "Al", "N", "Al", "N", "Al", "N", "Al", "N", "Al", "Al", "Al", "Al", "N", "N", "N", "N", "N", "Al", "N", "Al", "N", "Al", "Al", "N", "Al", "Al", "N", "N", "Al", "Al", "N", "N", "N", "N", "Al", "Al", "N", "Al", "Al", "N", "Si", "Si", "Si", "Si", "Fe", "Fe", "Fe", "Fe", "Si", "Si", "Si", "Fe", "Si", "Si", "Si", "Si", "Fe", "Fe", "Fe", "Fe", "Si", "Si", "Si", "Si", "Si", "Si", "Si", "Si", "Fe", "Fe", "Fe", "Fe", "Si", "Si", "Si", "Si", "Si", "Si", "Si", "Si", "Fe", "Fe", "Fe", "Fe", "Si", "Si", "Si", "Si", "Si", "Si", "Si", "Si"], "cartesian_positions_angstrom": [[-1.459, 3.033, -16.463], [0.928, 1.795, -16.349], [-3.728, 4.389, -16.291], [-6.057, 5.592, -16.273], [-0.42, 7.044, -15.878], [1.983, 5.834, -15.877], [-2.819, 8.315, -15.776], [-5.077, 9.528, -15.705], [-2.172, 4.161, -14.596], [-4.679, 5.41, -14.174], [-7.095, 6.632, -14.271], [-4.43, 3.11, -14.118], [-2.064, 1.946, -14.091], [-6.759, 4.414, -13.922], [0.128, 0.584, -13.867], [1.188, 4.584, -13.923], [-1.044, 5.888, -13.434], [-5.761, 8.375, -13.192], [-0.123, 2.642, -13.004], [-3.193, 7.42, -12.975], [-3.027, 3.042, -12.554], [-6.282, 4.857, -11.466], [0.004, 0.15, -11.375], [-6.155, 8.15, -11.353], [-0.022, 3.126, -11.22], [-0.086, 5.042, -11.201], [-3.087, 5.143, -11.115], [-3.119, 7.859, -11.166], [-3.084, 3.202, -10.864], [-7.704, 7.488, -10.446], [-7.741, 5.596, -10.41], [-4.766, 5.53, -10.385], [1.54, 5.594, -10.362], [-4.736, 7.426, -10.347], [-1.495, 2.489, -10.212], [-1.543, 5.605, -10.163], [-1.582, 7.468, -10.184], [1.564, 3.082, -8.6], [-7.763, 4.995, -8.605], [1.558, 4.979, -8.557], [-4.675, 8.054, -8.562], [-4.696, 4.988, -8.54], [-1.526, 3.08, -8.445], [-1.553, 4.972, -8.43], [-4.68, 3.104, -8.438], [0.012, 0.591, -7.657], [-6.237, 5.58, -7.642], [-3.141, 5.574, -7.615], [0.023, 5.572, -7.603], [-6.223, 7.479, -7.65], [0.04, 2.487, -7.624], [-3.141, 7.475, -7.61], [-3.104, 2.497, -7.589], [-3.117, 4.988, -5.821], [-3.105, 3.093, -5.809], [0.009, 4.981, -5.818], [0.011, 3.081, -5.83], [-6.218, 4.993, -5.841], [-3.115, 8.066, -5.822], [0.004, 0.014, -5.847], [-6.215, 8.06, -5.846], [-4.659, 2.501, -4.931], [-1.553, 5.576, -4.931], [-1.553, 2.501, -4.931], [1.553, 5.576, -4.931], [-4.659, 7.475, -4.931], [-4.659, 5.576, -4.931], [1.553, 2.501, -4.931], [-7.765, 5.576, -4.931], [-1.553, 4.988, -3.138], [-1.553, 3.089, -3.138], [1.553, 4.988, -3.138], [1.553, 3.089, -3.138], [-4.659, 4.988, -3.138], [-4.659, 3.089, -3.138], [-7.765, 4.988, -3.138], [-4.659, 8.062, -3.138], [-3.106, 2.501, -2.242], [0.0, 5.576, -2.242], [0.0, 2.501, -2.242], [0.0, 0.602, -2.242], [-3.106, 7.475, -2.242], [-3.106, 5.576, -2.242], [-6.212, 7.475, -2.242], [-6.212, 5.576, -2.242], [0.0, 4.988, -0.448], [0.0, 3.089, -0.448], [0.0, 0.014, -0.448], [-6.212, 8.062, -0.448], [-3.106, 4.988, -0.448], [-3.106, 3.089, -0.448], [-6.212, 4.988, -0.448], [-3.106, 8.062, -0.448], [-1.553, 2.501, 0.448], [1.553, 5.576, 0.448], [1.553, 2.501, 0.448], [-7.765, 5.576, 0.448], [-4.659, 2.501, 0.448], [-1.553, 5.576, 0.448], [-4.659, 7.475, 0.448], [-4.659, 5.576, 0.448], [1.553, 4.988, 2.242], [1.553, 3.089, 2.242], [-7.765, 4.988, 2.242], [-4.659, 8.062, 2.242], [-1.553, 4.988, 2.242], [-1.553, 3.089, 2.242], [-4.659, 4.988, 2.242], [-4.659, 3.089, 2.242], [0.0, 2.501, 3.138], [0.0, 0.602, 3.138], [-6.212, 7.475, 3.138], [-6.212, 5.576, 3.138], [-3.106, 2.501, 3.138], [0.0, 5.576, 3.138], [-3.106, 7.475, 3.138], [-3.106, 5.576, 3.138], [0.0, 0.014, 4.931], [-6.212, 8.062, 4.931], [-6.212, 4.988, 4.931], [-3.106, 8.062, 4.931], [0.0, 4.988, 4.931], [0.0, 3.089, 4.931], [-3.106, 4.988, 4.931], [-3.106, 3.089, 4.931], [1.552, 2.489, 5.818], [-7.763, 5.565, 5.83], [-4.655, 7.47, 5.834], [-4.66, 5.568, 5.831], [-1.559, 2.504, 5.831], [1.555, 5.578, 5.808], [-4.658, 2.502, 5.846], [-1.557, 5.577, 5.828], [1.55, 4.968, 7.584], [-1.565, 4.994, 7.626], [-7.764, 4.969, 7.629], [-4.661, 4.976, 7.628], [-1.568, 3.095, 7.622], [1.549, 3.067, 7.603], [-4.651, 8.046, 7.632], [-4.66, 3.076, 7.657], [0.018, 5.582, 8.467], [-6.216, 7.446, 8.5], [-0.021, 0.577, 8.491], [-0.015, 2.471, 8.487], [-6.207, 5.549, 8.53], [-3.097, 2.506, 8.572], [-3.107, 7.465, 8.564], [-3.129, 5.569, 8.538], [0.013, 4.944, 10.213], [-6.257, 9.911, 10.271], [-0.011, 3.061, 10.251], [-6.22, 8.03, 10.279], [-6.192, 4.971, 10.345], [-3.129, 4.998, 10.351], [-3.076, 3.115, 10.394], [-3.126, 8.066, 10.396], [-7.807, 5.546, 11.069], [-1.508, 5.706, 10.956], [-7.788, 7.465, 11.192], [-4.692, 7.408, 11.223], [1.509, 5.509, 11.225], [-4.656, 2.608, 11.318], [-1.488, 2.537, 11.351], [-4.663, 5.546, 11.321], [-1.383, 5.44, 12.663], [-7.677, 5.448, 12.855], [1.229, 4.719, 12.893], [-5.735, 8.37, 13.38], [-5.549, 6.132, 13.326], [-3.414, 4.856, 13.49], [-0.855, 3.609, 13.563], [1.494, 2.589, 13.604], [-2.816, 2.73, 14.036], [-5.626, 4.061, 14.034], [-0.548, 1.422, 14.031], [-1.751, 7.032, 14.102], [-4.137, 6.155, 15.169], [-1.829, 4.87, 15.222], [-6.482, 7.313, 15.404], [0.525, 3.665, 15.4], [-3.875, 3.941, 15.893], [-1.545, 2.69, 15.961], [-6.218, 5.176, 15.938], [0.736, 1.444, 15.983], [-0.582, 6.664, 16.309], [-2.921, 7.863, 16.277], [-5.209, 9.142, 16.302], [1.755, 5.413, 16.388], [-2.49, 3.824, 17.705], [-4.789, 5.051, 17.67], [-7.135, 6.283, 17.75], [-0.132, 2.561, 17.76], [-4.624, 2.778, 18.194], [-6.938, 4.04, 18.223], [0.041, 0.308, 18.27], [-2.277, 1.568, 18.254], [-1.283, 5.551, 18.778], [-3.598, 6.787, 18.754], [-5.919, 8.033, 18.765], [1.044, 4.308, 18.8], [-3.166, 2.732, 20.078], [-5.485, 3.957, 20.053], [-7.818, 5.197, 20.067], [-0.838, 1.478, 20.1], [-2.153, 6.716, 20.615], [-4.477, 7.956, 20.589], [2.472, 4.208, 20.615], [0.149, 5.462, 20.63], [-1.956, 4.459, 21.196], [-4.259, 5.7, 21.097], [-6.642, 6.956, 21.129], [0.352, 3.229, 21.205], [-0.746, 6.608, 22.524], [-3.082, 7.814, 22.556], [-5.376, 9.072, 22.426], [1.569, 5.376, 22.501]]}}, {"contact_face": "(001)", "contact_strains_percent": [-1.8, -6.4], "area_angstrom2": 46.3, "formula": "Al54Fe21N54Si38", "electron_barrier_eV": 1.87, "hole_barrier_eV": 3.74, "interface_energy_J_per_m2": 2.43, "k_mesh": [6, 4, 1], "largest_force_eV_per_angstrom": 0.082, "relaxation_settled": true, "thickest_mixed_layer_angstrom": 0.0, "contact_atoms": 59, "contact_atoms_over_3.6_angstrom_from_the_semiconductors": 43, "structure_from_the_learned_potential": {"lattice_angstrom": [[3.106, 4.974, 0.0], [-6.212, 4.974, 0.0], [0.676, -1.073, 39.424]], "species": ["Si", "Si", "Si", "Si", "Si", "Si", "Si", "Fe", "Fe", "Fe", "Fe", "Fe", "Fe", "Fe", "Si", "Si", "Si", "Si", "Si", "N", "Al", "N", "Al", "N", "Al", "Al", "N", "Al", "N", "Al", "N", "N", "N", "Al", "N", "Al", "Al", "N", "N", "N", "Al", "Al", "Al", "Al", "N", "Al", "N", "Al", "N", "Al", "N", "Al", "N", "Al", "N", "Al", "N", "Al", "N", "Al", "N", "Al", "N", "Al", "N", "Al", "N", "Al", "N", "Al", "N", "Al", "N", "Al", "N", "Al", "N", "Al", "N", "Al", "N", "Al", "N", "Al", "N", "Al", "N", "Al", "N", "Al", "N", "Al", "N", "Al", "N", "Al", "N", "Al", "N", "Al", "N", "Al", "N", "Al", "Al", "Al", "N", "N", "N", "Al", "Al", "N", "Al", "N", "N", "N", "Al", "N", "Al", "N", "Al", "Al", "Al", "N", "N", "Al", "N", "Si", "Si", "Si", "Si", "Si", "Fe", "Fe", "Fe", "Fe", "Fe", "Fe", "Fe", "Si", "Si", "Si", "Si", "Si", "Si", "Si", "Si", "Si", "Si", "Si", "Si", "Si", "Si", "Fe", "Fe", "Fe", "Fe", "Fe", "Fe", "Fe", "Si", "Si", "Si", "Si", "Si", "Si", "Si"], "cartesian_positions_angstrom": [[-3.255, 2.737, -16.026], [-2.428, 6.307, -15.977], [-1.031, 4.158, -15.947], [1.289, 5.601, -15.936], [0.285, 2.01, -15.927], [-3.673, 8.459, -15.915], [-4.658, 4.891, -15.849], [-0.587, 5.969, -14.748], [-2.834, 4.484, -14.68], [0.779, 3.837, -14.637], [-1.909, 8.057, -14.584], [-1.473, 2.38, -14.581], [-4.175, 6.685, -14.538], [-0.065, 0.307, -13.968], [-2.328, 6.116, -13.315], [0.979, 5.563, -13.222], [-3.214, 2.859, -13.141], [-3.486, 8.265, -13.017], [0.173, 2.374, -13.004], [-3.142, 3.096, -11.336], [0.0, 0.132, -11.26], [-0.004, 2.993, -11.262], [-3.059, 5.01, -11.21], [-3.196, 8.157, -11.233], [0.041, 4.931, -11.103], [-1.591, 7.474, -10.387], [-4.626, 5.58, -10.352], [-1.592, 2.471, -10.338], [-1.52, 5.56, -10.279], [-4.661, 7.464, -10.283], [1.582, 5.574, -10.232], [-1.561, 8.05, -8.591], [-1.562, 3.086, -8.564], [-4.656, 4.975, -8.518], [1.544, 3.078, -8.522], [-1.548, 4.979, -8.472], [1.568, 4.976, -8.454], [-3.11, 5.57, -7.631], [0.018, 0.595, -7.616], [0.002, 5.573, -7.609], [-0.009, 7.47, -7.634], [-3.102, 7.466, -7.624], [-0.01, 2.49, -7.617], [-3.108, 4.987, -5.816], [-3.108, 3.09, -5.851], [0.005, 0.012, -5.81], [-3.104, 8.06, -5.846], [-0.0, 4.987, -5.807], [-0.004, 3.089, -5.841], [-1.553, 7.475, -4.931], [-1.553, 5.576, -4.931], [1.553, 2.501, -4.931], [-4.659, 5.576, -4.931], [-1.553, 2.501, -4.931], [1.553, 5.576, -4.931], [-1.553, 4.988, -3.138], [-1.553, 3.089, -3.138], [-4.659, 4.988, -3.138], [-1.553, 8.062, -3.138], [1.553, 4.988, -3.138], [1.553, 3.089, -3.138], [-3.106, 2.501, -2.242], [0.0, 5.576, -2.242], [-3.106, 7.475, -2.242], [-3.106, 5.576, -2.242], [0.0, 2.501, -2.242], [0.0, 0.602, -2.242], [0.0, 4.988, -0.448], [0.0, 3.089, -0.448], [-3.106, 4.988, -0.448], [-3.106, 3.089, -0.448], [0.0, 0.014, -0.448], [-3.106, 8.062, -0.448], [-1.553, 2.501, 0.448], [1.553, 5.576, 0.448], [-1.553, 7.475, 0.448], [-1.553, 5.576, 0.448], [1.553, 2.501, 0.448], [-4.659, 5.576, 0.448], [1.553, 4.988, 2.242], [1.553, 3.089, 2.242], [-1.553, 4.988, 2.242], [-1.553, 3.089, 2.242], [-4.659, 4.988, 2.242], [-1.553, 8.062, 2.242], [0.0, 2.501, 3.138], [0.0, 0.602, 3.138], [-3.106, 2.501, 3.138], [0.0, 5.576, 3.138], [-3.106, 7.475, 3.138], [-3.106, 5.576, 3.138], [0.0, 0.014, 4.931], [-3.106, 8.062, 4.931], [0.0, 4.988, 4.931], [0.0, 3.089, 4.931], [-3.106, 4.988, 4.931], [-3.106, 3.089, 4.931], [1.558, 2.499, 5.81], [-4.657, 5.574, 5.846], [-1.553, 2.501, 5.807], [1.549, 5.576, 5.841], [-1.555, 7.475, 5.816], [-1.556, 5.577, 5.851], [1.544, 4.978, 7.616], [-4.654, 4.981, 7.624], [-1.56, 4.985, 7.634], [-1.549, 3.088, 7.608], [1.574, 3.083, 7.616], [-1.555, 8.059, 7.63], [0.017, 2.491, 8.453], [0.007, 7.468, 8.473], [-0.008, 0.593, 8.521], [-3.1, 7.464, 8.518], [-0.008, 5.575, 8.562], [-3.113, 5.565, 8.591], [0.033, 3.091, 10.23], [-3.105, 9.955, 10.283], [-3.071, 3.074, 10.28], [-0.036, 4.962, 10.337], [-3.068, 8.07, 10.353], [-3.142, 4.989, 10.389], [-1.508, 2.449, 11.102], [-1.504, 7.499, 11.217], [-4.748, 5.676, 11.234], [1.552, 5.485, 11.262], [1.556, 2.623, 11.257], [-1.586, 5.584, 11.335], [1.732, 4.866, 13.001], [-5.034, 5.784, 13.016], [-1.655, 5.348, 13.136], [-0.561, 3.084, 13.219], [-3.864, 3.641, 13.312], [1.498, 2.798, 13.978], [-2.609, 9.178, 14.536], [0.088, 4.876, 14.577], [-3.453, 5.579, 14.583], [-0.767, 1.357, 14.629], [-1.272, 6.978, 14.668], [-2.128, 3.489, 14.744], [-3.093, 7.387, 15.847], [-5.216, 5.983, 15.909], [1.849, 4.507, 15.919], [-0.253, 3.122, 15.928], [0.53, 6.653, 15.94], [-3.97, 3.83, 15.971], [-1.693, 5.236, 16.019], [-1.701, 5.236, 18.322], [-3.037, 7.364, 18.256], [1.861, 4.523, 18.281], [0.525, 6.653, 18.285], [-3.925, 3.812, 18.302], [-5.243, 5.941, 18.278], [-0.356, 3.109, 18.285], [-1.262, 7.014, 19.712], [-2.585, 9.14, 19.72], [-0.802, 1.329, 19.694], [-2.143, 3.458, 19.716], [-3.481, 5.59, 19.716], [1.414, 2.749, 19.701], [0.084, 4.879, 19.709], [-1.705, 5.236, 21.12], [-3.03, 7.366, 21.141], [1.863, 4.532, 21.131], [0.522, 6.658, 21.097], [-3.926, 3.815, 21.167], [-5.244, 5.949, 21.135], [-0.357, 3.101, 21.13]]}, "structure_relaxed_in_r2scan": {"lattice_angstrom": [[3.106, 4.974, 0.0], [-6.212, 4.974, 0.0], [0.663, -1.053, 39.501]], "species": ["Si", "Si", "Si", "Si", "Si", "Si", "Si", "Fe", "Fe", "Fe", "Fe", "Fe", "Fe", "Fe", "Si", "Si", "Si", "Si", "Si", "N", "Al", "N", "Al", "N", "Al", "Al", "N", "Al", "N", "Al", "N", "N", "N", "Al", "N", "Al", "Al", "N", "N", "N", "Al", "Al", "Al", "Al", "N", "Al", "N", "Al", "N", "Al", "N", "Al", "N", "Al", "N", "Al", "N", "Al", "N", "Al", "N", "Al", "N", "Al", "N", "Al", "N", "Al", "N", "Al", "N", "Al", "N", "Al", "N", "Al", "N", "Al", "N", "Al", "N", "Al", "N", "Al", "N", "Al", "N", "Al", "N", "Al", "N", "Al", "N", "Al", "N", "Al", "N", "Al", "N", "Al", "N", "Al", "N", "Al", "Al", "Al", "N", "N", "N", "Al", "Al", "N", "Al", "N", "N", "N", "Al", "N", "Al", "N", "Al", "Al", "Al", "N", "N", "Al", "N", "Si", "Si", "Si", "Si", "Si", "Fe", "Fe", "Fe", "Fe", "Fe", "Fe", "Fe", "Si", "Si", "Si", "Si", "Si", "Si", "Si", "Si", "Si", "Si", "Si", "Si", "Si", "Si", "Fe", "Fe", "Fe", "Fe", "Fe", "Fe", "Fe", "Si", "Si", "Si", "Si", "Si", "Si", "Si"], "cartesian_positions_angstrom": [[-3.259, 2.683, -16.044], [-2.428, 6.281, -15.994], [-1.009, 4.136, -15.963], [1.292, 5.578, -15.939], [0.277, 1.974, -15.936], [-3.665, 8.426, -15.925], [-4.65, 4.861, -15.862], [-0.597, 5.942, -14.741], [-2.82, 4.45, -14.735], [0.802, 3.81, -14.654], [-1.897, 8.031, -14.569], [-1.477, 2.364, -14.567], [-4.167, 6.657, -14.549], [-0.076, 0.297, -13.884], [-2.362, 6.054, -13.331], [0.959, 5.532, -13.24], [-3.2, 2.859, -13.146], [-3.475, 8.241, -13.014], [0.185, 2.363, -12.997], [-3.141, 3.122, -11.317], [0.01, 0.137, -11.3], [-0.008, 3.017, -11.245], [-3.057, 5.041, -11.219], [-3.187, 8.155, -11.209], [0.042, 4.951, -11.129], [-1.59, 7.488, -10.394], [-4.626, 5.591, -10.334], [-1.591, 2.484, -10.352], [-1.513, 5.58, -10.268], [-4.666, 7.472, -10.293], [1.584, 5.59, -10.236], [-1.56, 8.061, -8.573], [-1.564, 3.096, -8.551], [-4.658, 4.986, -8.537], [1.543, 3.089, -8.512], [-1.545, 4.992, -8.491], [1.569, 4.988, -8.482], [-3.109, 5.575, -7.624], [0.018, 0.601, -7.61], [0.006, 5.578, -7.603], [-0.009, 7.476, -7.642], [-3.104, 7.473, -7.633], [-0.012, 2.498, -7.626], [-3.108, 4.989, -5.828], [-3.108, 3.09, -5.841], [0.005, 0.013, -5.822], [-3.104, 8.06, -5.836], [0.0, 4.988, -5.819], [-0.004, 3.089, -5.832], [-1.553, 7.475, -4.931], [-1.553, 5.576, -4.931], [1.553, 2.501, -4.931], [-4.659, 5.576, -4.931], [-1.553, 2.501, -4.931], [1.553, 5.576, -4.931], [-1.553, 4.988, -3.138], [-1.553, 3.089, -3.138], [-4.659, 4.988, -3.138], [-1.553, 8.062, -3.138], [1.553, 4.988, -3.138], [1.553, 3.089, -3.138], [-3.106, 2.501, -2.242], [0.0, 5.576, -2.242], [-3.106, 7.475, -2.242], [-3.106, 5.576, -2.242], [0.0, 2.501, -2.242], [0.0, 0.602, -2.242], [0.0, 4.988, -0.448], [0.0, 3.089, -0.448], [-3.106, 4.988, -0.448], [-3.106, 3.089, -0.448], [0.0, 0.014, -0.448], [-3.106, 8.062, -0.448], [-1.553, 2.501, 0.448], [1.553, 5.576, 0.448], [-1.553, 7.475, 0.448], [-1.553, 5.576, 0.448], [1.553, 2.501, 0.448], [-4.659, 5.576, 0.448], [1.553, 4.988, 2.242], [1.553, 3.089, 2.242], [-1.553, 4.988, 2.242], [-1.553, 3.089, 2.242], [-4.659, 4.988, 2.242], [-1.553, 8.062, 2.242], [0.0, 2.501, 3.138], [0.0, 0.602, 3.138], [-3.106, 2.501, 3.138], [0.0, 5.576, 3.138], [-3.106, 7.475, 3.138], [-3.106, 5.576, 3.138], [0.0, 0.014, 4.931], [-3.106, 8.062, 4.931], [0.0, 4.988, 4.931], [0.0, 3.089, 4.931], [-3.106, 4.988, 4.931], [-3.106, 3.089, 4.931], [1.558, 2.5, 5.822], [-4.657, 5.574, 5.835], [-1.553, 2.502, 5.819], [1.549, 5.576, 5.831], [-1.555, 7.476, 5.828], [-1.555, 5.577, 5.84], [1.542, 4.986, 7.626], [-4.656, 4.988, 7.632], [-1.561, 4.991, 7.641], [-1.546, 3.093, 7.602], [1.572, 3.09, 7.61], [-1.555, 8.064, 7.623], [0.017, 2.504, 8.482], [0.009, 7.48, 8.49], [-0.009, 0.604, 8.51], [-3.103, 7.475, 8.536], [-0.009, 5.584, 8.551], [-3.112, 5.576, 8.571], [0.033, 3.107, 10.235], [-3.111, 9.962, 10.292], [-3.064, 3.097, 10.266], [-0.036, 4.973, 10.352], [-3.071, 8.082, 10.332], [-3.141, 5.005, 10.392], [-1.51, 2.468, 11.128], [-1.502, 7.532, 11.218], [-4.738, 5.672, 11.206], [1.547, 5.506, 11.245], [1.565, 2.627, 11.298], [-1.587, 5.614, 11.316], [1.743, 4.851, 12.997], [-5.027, 5.758, 13.01], [-1.647, 5.354, 13.144], [-0.595, 3.056, 13.238], [-3.916, 3.574, 13.329], [1.475, 2.787, 13.883], [-2.612, 9.153, 14.551], [0.078, 4.86, 14.562], [-3.449, 5.552, 14.568], [-0.75, 1.332, 14.649], [-1.262, 6.945, 14.735], [-2.149, 3.464, 14.741], [-3.094, 7.356, 15.86], [-5.217, 5.95, 15.922], [1.832, 4.468, 15.932], [-0.259, 3.101, 15.936], [0.548, 6.632, 15.961], [-3.98, 3.803, 15.996], [-1.703, 5.179, 16.043], [-1.704, 5.226, 18.347], [-3.041, 7.35, 18.282], [1.859, 4.516, 18.302], [0.528, 6.652, 18.312], [-3.924, 3.8, 18.33], [-5.248, 5.938, 18.302], [-0.354, 3.098, 18.307], [-1.261, 7.002, 19.756], [-2.589, 9.129, 19.746], [-0.799, 1.32, 19.75], [-2.143, 3.448, 19.76], [-3.484, 5.578, 19.749], [1.414, 2.74, 19.75], [0.085, 4.869, 19.735], [-1.706, 5.223, 21.173], [-3.032, 7.359, 21.196], [1.864, 4.519, 21.188], [0.52, 6.643, 21.153], [-3.931, 3.8, 21.22], [-5.243, 5.937, 21.194], [-0.357, 3.099, 21.186]]}}, {"contact_face": "(101)", "contact_strains_percent": [6.1, -5.9], "area_angstrom2": 46.3, "formula": "Al54Fe20N54Si37", "electron_barrier_eV": 2.41, "hole_barrier_eV": 3.2, "interface_energy_J_per_m2": 2.61, "rough_electron_barriers_at_the_semiconductors_upper_and_lower_faces_from_the_field_in_its_middle_eV": [2.9, 1.91], "k_mesh": [6, 4, 1], "largest_force_eV_per_angstrom": 0.124, "relaxation_settled": true, "thickest_mixed_layer_angstrom": 0.0, "contact_atoms": 57, "contact_atoms_over_3.6_angstrom_from_the_semiconductors": 39, "structure_from_the_learned_potential": {"lattice_angstrom": [[3.106, 4.974, 0.0], [-6.212, 4.974, 0.0], [-1.185, -1.404, 39.996]], "species": ["Fe", "Fe", "Fe", "Si", "Si", "Si", "Si", "Si", "Si", "Fe", "Fe", "Fe", "Si", "Si", "Si", "Si", "Al", "N", "Al", "Al", "N", "N", "N", "N", "Al", "N", "Al", "Al", "Al", "N", "Al", "N", "Al", "N", "N", "N", "N", "Al", "Al", "Al", "Al", "N", "Al", "N", "Al", "N", "Al", "N", "Al", "N", "Al", "N", "Al", "N", "Al", "N", "Al", "N", "Al", "N", "Al", "N", "Al", "N", "Al", "N", "Al", "N", "Al", "N", "Al", "N", "Al", "N", "Al", "N", "Al", "N", "Al", "N", "Al", "N", "Al", "N", "Al", "N", "Al", "N", "Al", "N", "Al", "N", "Al", "N", "Al", "N", "Al", "N", "Al", "N", "Al", "Al", "Al", "N", "N", "N", "N", "Al", "N", "N", "Al", "Al", "Al", "N", "Al", "Al", "N", "N", "N", "N", "N", "Al", "Al", "Al", "Si", "Fe", "Si", "Si", "Fe", "Fe", "Fe", "Si", "Fe", "Si", "Si", "Si", "Si", "Si", "Fe", "Fe", "Fe", "Si", "Si", "Si", "Si", "Si", "Si", "Fe", "Fe", "Fe", "Si", "Si", "Si", "Si", "Si", "Si", "Fe", "Fe", "Fe", "Si", "Si", "Si", "Si", "Si", "Si"], "cartesian_positions_angstrom": [[2.023, 3.634, -16.51], [-0.034, 5.353, -16.382], [-2.072, 6.991, -16.338], [-0.105, 2.97, -15.856], [-4.18, 6.166, -15.852], [-2.124, 4.548, -15.77], [-2.747, 8.425, -14.723], [1.454, 4.947, -14.517], [-0.815, 6.582, -14.278], [1.388, 2.595, -14.236], [-0.66, 4.343, -13.989], [-2.977, 5.625, -13.902], [-5.563, 5.509, -13.588], [-2.7, 3.369, -13.187], [-0.164, 2.67, -12.731], [-3.328, 7.382, -12.68], [-0.057, 4.932, -11.353], [-3.062, 3.155, -11.332], [-3.104, 5.076, -11.302], [-6.197, 5.03, -11.21], [-3.115, 8.078, -11.121], [-0.01, 3.011, -11.034], [1.494, 5.537, -10.393], [-1.53, 5.598, -10.378], [-1.484, 7.485, -10.347], [-4.634, 5.563, -10.293], [-1.622, 2.456, -10.284], [-4.661, 7.436, -10.18], [-1.554, 4.986, -8.543], [-1.536, 8.047, -8.557], [1.536, 4.979, -8.522], [-1.576, 3.077, -8.533], [-4.647, 4.965, -8.492], [1.559, 3.092, -8.471], [-0.007, 0.598, -7.649], [-0.008, 5.566, -7.642], [-3.095, 5.57, -7.634], [-0.005, 7.463, -7.607], [-3.087, 7.465, -7.606], [-0.015, 2.497, -7.603], [-3.102, 4.986, -5.819], [-3.108, 3.087, -5.838], [-0.002, 0.014, -5.822], [-3.099, 8.063, -5.838], [-0.002, 4.986, -5.822], [-0.005, 3.088, -5.835], [-1.553, 7.475, -4.931], [-1.553, 5.576, -4.931], [1.553, 2.501, -4.931], [-4.659, 5.576, -4.931], [-1.553, 2.501, -4.931], [1.553, 5.576, -4.931], [-1.553, 4.988, -3.138], [-1.553, 3.089, -3.138], [-4.659, 4.988, -3.138], [-1.553, 8.062, -3.138], [1.553, 4.988, -3.138], [1.553, 3.089, -3.138], [-3.106, 2.501, -2.242], [0.0, 5.576, -2.242], [-3.106, 7.475, -2.242], [-3.106, 5.576, -2.242], [0.0, 2.501, -2.242], [0.0, 0.602, -2.242], [0.0, 4.988, -0.448], [0.0, 3.089, -0.448], [-3.106, 4.988, -0.448], [-3.106, 3.089, -0.448], [0.0, 0.014, -0.448], [-3.106, 8.062, -0.448], [-1.553, 2.501, 0.448], [1.553, 5.576, 0.448], [-1.553, 7.475, 0.448], [-1.553, 5.576, 0.448], [1.553, 2.501, 0.448], [-4.659, 5.576, 0.448], [1.553, 4.988, 2.242], [1.553, 3.089, 2.242], [-1.553, 4.988, 2.242], [-1.553, 3.089, 2.242], [-4.659, 4.988, 2.242], [-1.553, 8.062, 2.242], [0.0, 2.501, 3.138], [0.0, 0.602, 3.138], [-3.106, 2.501, 3.138], [0.0, 5.576, 3.138], [-3.106, 7.475, 3.138], [-3.106, 5.576, 3.138], [0.0, 0.014, 4.931], [-3.106, 8.062, 4.931], [0.0, 4.988, 4.931], [0.0, 3.089, 4.931], [-3.106, 4.988, 4.931], [-3.106, 3.089, 4.931], [1.548, 2.502, 5.823], [-4.656, 5.577, 5.825], [-1.555, 2.503, 5.834], [1.547, 5.578, 5.832], [-1.546, 7.471, 5.822], [-1.549, 5.571, 5.836], [-4.655, 4.982, 7.598], [-1.539, 4.976, 7.614], [1.544, 4.994, 7.611], [1.544, 3.093, 7.629], [-1.538, 8.056, 7.629], [-1.564, 3.083, 7.658], [-0.001, 0.626, 8.462], [-3.103, 7.459, 8.472], [-3.088, 5.557, 8.5], [-0.007, 5.565, 8.561], [-0.005, 2.514, 8.544], [-0.005, 7.459, 8.562], [3.089, 5.021, 10.215], [-3.085, 8.103, 10.236], [-3.085, 4.943, 10.254], [0.034, 4.987, 10.36], [-0.026, 3.1, 10.392], [-3.136, 3.062, 10.442], [-4.624, 5.685, 10.982], [1.597, 5.599, 11.175], [-1.566, 5.554, 11.24], [1.615, 2.641, 11.241], [-1.663, 7.473, 11.278], [-1.548, 2.489, 11.409], [-4.907, 5.289, 12.624], [2.141, 4.768, 12.862], [-1.84, 5.232, 12.964], [0.458, 3.646, 13.501], [-2.974, 7.205, 13.604], [-1.638, 3.265, 14.085], [0.52, 1.582, 14.239], [-0.807, 7.69, 14.176], [-3.579, 4.996, 14.315], [1.436, 5.979, 14.562], [-2.7, 9.19, 14.699], [-0.209, 2.92, 15.923], [-4.289, 6.311, 15.953], [-2.212, 4.5, 15.995], [-2.323, 2.136, 16.482], [-4.358, 3.812, 16.541], [-0.2, 0.556, 16.572], [0.785, 4.796, 16.995], [-1.295, 6.43, 17.01], [-3.351, 8.127, 17.066], [-0.892, 1.847, 18.31], [-2.945, 3.471, 18.318], [-5.001, 5.151, 18.312], [0.135, 6.079, 18.883], [-1.93, 7.722, 18.901], [2.201, 4.423, 18.882], [0.099, 3.702, 19.393], [-1.964, 5.342, 19.398], [-4.033, 7.004, 19.425], [1.55, 5.728, 20.689], [-0.514, 7.372, 20.716], [-2.583, 9.036, 20.673], [-0.553, 4.994, 21.23], [-2.614, 6.626, 21.243], [1.527, 3.355, 21.21], [-0.588, 2.621, 21.775], [-2.643, 4.254, 21.819], [-4.696, 5.886, 21.783], [0.861, 4.637, 23.072], [-1.174, 6.278, 23.104], [-3.269, 7.961, 22.999]]}, "structure_relaxed_in_r2scan": {"lattice_angstrom": [[3.106, 4.974, 0.0], [-6.212, 4.974, 0.0], [-1.108, -1.398, 40.076]], "species": ["Fe", "Fe", "Fe", "Si", "Si", "Si", "Si", "Si", "Si", "Fe", "Fe", "Fe", "Si", "Si", "Si", "Si", "Al", "N", "Al", "Al", "N", "N", "N", "N", "Al", "N", "Al", "Al", "Al", "N", "Al", "N", "Al", "N", "N", "N", "N", "Al", "Al", "Al", "Al", "N", "Al", "N", "Al", "N", "Al", "N", "Al", "N", "Al", "N", "Al", "N", "Al", "N", "Al", "N", "Al", "N", "Al", "N", "Al", "N", "Al", "N", "Al", "N", "Al", "N", "Al", "N", "Al", "N", "Al", "N", "Al", "N", "Al", "N", "Al", "N", "Al", "N", "Al", "N", "Al", "N", "Al", "N", "Al", "N", "Al", "N", "Al", "N", "Al", "N", "Al", "N", "Al", "Al", "Al", "N", "N", "N", "N", "Al", "N", "N", "Al", "Al", "Al", "N", "Al", "Al", "N", "N", "N", "N", "N", "Al", "Al", "Al", "Si", "Fe", "Si", "Si", "Fe", "Fe", "Fe", "Si", "Fe", "Si", "Si", "Si", "Si", "Si", "Fe", "Fe", "Fe", "Si", "Si", "Si", "Si", "Si", "Si", "Fe", "Fe", "Fe", "Si", "Si", "Si", "Si", "Si", "Si", "Fe", "Fe", "Fe", "Si", "Si", "Si", "Si", "Si", "Si"], "cartesian_positions_angstrom": [[2.027, 3.607, -16.5], [-0.01, 5.346, -16.346], [-2.084, 6.943, -16.331], [-0.106, 2.976, -15.842], [-4.178, 6.152, -15.842], [-2.131, 4.541, -15.748], [-2.728, 8.394, -14.717], [1.462, 4.909, -14.506], [-0.808, 6.565, -14.307], [1.393, 2.563, -14.23], [-0.678, 4.325, -13.975], [-2.971, 5.625, -13.863], [-5.58, 5.489, -13.574], [-2.706, 3.373, -13.191], [-0.086, 2.711, -12.71], [-3.299, 7.423, -12.685], [-0.066, 4.962, -11.384], [-3.065, 3.163, -11.316], [-3.101, 5.094, -11.329], [-6.196, 5.035, -11.206], [-3.119, 8.096, -11.086], [-0.004, 3.035, -11.002], [1.493, 5.558, -10.384], [-1.534, 5.608, -10.362], [-1.483, 7.49, -10.357], [-4.633, 5.579, -10.283], [-1.623, 2.474, -10.292], [-4.655, 7.446, -10.182], [-1.552, 4.996, -8.561], [-1.533, 8.056, -8.542], [1.535, 4.992, -8.545], [-1.575, 3.086, -8.518], [-4.644, 4.976, -8.509], [1.559, 3.103, -8.455], [-0.006, 0.603, -7.643], [-0.007, 5.572, -7.634], [-3.093, 5.578, -7.626], [-0.005, 7.47, -7.611], [-3.085, 7.474, -7.612], [-0.014, 2.504, -7.611], [-3.102, 4.989, -5.828], [-3.108, 3.088, -5.828], [-0.002, 0.017, -5.833], [-3.099, 8.065, -5.828], [-0.002, 4.988, -5.832], [-0.005, 3.088, -5.826], [-1.553, 7.475, -4.931], [-1.553, 5.576, -4.931], [1.553, 2.501, -4.931], [-4.659, 5.576, -4.931], [-1.553, 2.501, -4.931], [1.553, 5.576, -4.931], [-1.553, 4.988, -3.138], [-1.553, 3.089, -3.138], [-4.659, 4.988, -3.138], [-1.553, 8.062, -3.138], [1.553, 4.988, -3.138], [1.553, 3.089, -3.138], [-3.106, 2.501, -2.242], [0.0, 5.576, -2.242], [-3.106, 7.475, -2.242], [-3.106, 5.576, -2.242], [0.0, 2.501, -2.242], [0.0, 0.602, -2.242], [0.0, 4.988, -0.448], [0.0, 3.089, -0.448], [-3.106, 4.988, -0.448], [-3.106, 3.089, -0.448], [0.0, 0.014, -0.448], [-3.106, 8.062, -0.448], [-1.553, 2.501, 0.448], [1.553, 5.576, 0.448], [-1.553, 7.475, 0.448], [-1.553, 5.576, 0.448], [1.553, 2.501, 0.448], [-4.659, 5.576, 0.448], [1.553, 4.988, 2.242], [1.553, 3.089, 2.242], [-1.553, 4.988, 2.242], [-1.553, 3.089, 2.242], [-4.659, 4.988, 2.242], [-1.553, 8.062, 2.242], [0.0, 2.501, 3.138], [0.0, 0.602, 3.138], [-3.106, 2.501, 3.138], [0.0, 5.576, 3.138], [-3.106, 7.475, 3.138], [-3.106, 5.576, 3.138], [0.0, 0.014, 4.931], [-3.106, 8.062, 4.931], [0.0, 4.988, 4.931], [0.0, 3.089, 4.931], [-3.106, 4.988, 4.931], [-3.106, 3.089, 4.931], [1.547, 2.503, 5.832], [-4.655, 5.578, 5.81], [-1.555, 2.502, 5.845], [1.546, 5.578, 5.818], [-1.548, 7.47, 5.83], [-1.551, 5.57, 5.822], [-4.658, 4.983, 7.596], [-1.548, 4.976, 7.616], [1.537, 4.997, 7.614], [1.539, 3.096, 7.621], [-1.543, 8.057, 7.619], [-1.567, 3.082, 7.652], [-0.001, 0.63, 8.437], [-3.111, 7.465, 8.485], [-3.097, 5.561, 8.49], [-0.019, 5.564, 8.537], [-0.005, 2.517, 8.562], [-0.011, 7.457, 8.571], [3.09, 5.024, 10.2], [-3.091, 8.114, 10.224], [-3.104, 4.94, 10.258], [0.011, 4.98, 10.355], [-0.011, 3.105, 10.388], [-3.148, 3.062, 10.41], [-4.645, 5.684, 10.97], [1.586, 5.607, 11.081], [-1.589, 5.549, 11.232], [1.635, 2.675, 11.278], [-1.676, 7.472, 11.271], [-1.554, 2.489, 11.391], [-4.941, 5.384, 12.64], [2.038, 4.993, 12.888], [-1.883, 5.199, 12.962], [0.462, 3.7, 13.538], [-3.056, 7.25, 13.554], [-1.697, 3.185, 14.041], [0.526, 1.632, 14.291], [-0.893, 7.823, 13.874], [-3.615, 5.012, 14.308], [1.453, 5.967, 14.764], [-2.727, 9.216, 14.681], [-0.206, 2.958, 15.946], [-4.277, 6.322, 15.991], [-2.203, 4.507, 15.972], [-2.24, 2.197, 16.615], [-4.318, 3.869, 16.604], [-0.186, 0.522, 16.6], [0.808, 4.811, 17.057], [-1.242, 6.466, 17.016], [-3.309, 8.135, 17.098], [-0.834, 1.847, 18.366], [-2.91, 3.503, 18.37], [-4.959, 5.164, 18.353], [0.171, 6.062, 18.942], [-1.894, 7.715, 18.953], [2.256, 4.429, 18.95], [0.154, 3.704, 19.466], [-1.92, 5.355, 19.466], [-3.994, 7.016, 19.48], [1.606, 5.731, 20.75], [-0.457, 7.374, 20.764], [-2.524, 9.036, 20.73], [-0.489, 4.99, 21.324], [-2.554, 6.629, 21.327], [1.591, 3.356, 21.292], [-0.526, 2.619, 21.863], [-2.572, 4.244, 21.901], [-4.638, 5.887, 21.853], [0.953, 4.64, 23.154], [-1.104, 6.28, 23.176], [-3.202, 7.959, 23.083]]}}], "notes_on_the_results": {"notes": ["the search could add or remove atoms at the chemical potentials given, as if from a reservoir, and the interface energy includes what that gained; had the two crystals been their only source, with pure elements left over, the same cells would give 2.61 J/m², or less if those elements reacted in turn"]}, "run_times": ["structure search with the learned potential PET-MAD, 3 runs (165 to 217 atoms): 651 to 876 s each on 16 vCPUs (AMD EPYC, Intel Xeon).", "r²SCAN relaxation in our DFT code, 3 runs (165 to 217 atoms): 201 to 341 s each on 16 vCPUs (AMD EPYC, Intel Xeon).", "r²SCAN single point in our DFT code (217 atoms): 2,026 s on 16 vCPUs (Intel Xeon).", "r²SCAN single point in our DFT code, 2 runs (165 to 167 atoms): 206 to 257 s each on 16 vCPUs (AMD EPYC)."]}